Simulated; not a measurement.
{"formula": "BiScO3", "space_group": "C2/c", "property": "point defect", "of": {"defect": "Sc vacancy", "site": ["Sc", "4c", 0.25, 0.25, 0]}, "method": {"name": "HSE06 supercell at one k-point, with the atoms held where r²SCAN left them after a search in PBEsol, and corrected for its size", "program": "VASP 6.6.1, with our DFT code for the band gap and the permittivities, and pydefect 0.10.1 for the correction", "known_error": "This sort of defect wasn't checked systematically, but donors' levels deeper than 0.1 eV were 0.3 eV from measured ones on average, and anion vacancies' 0.5 eV."}, "notes": ["Only the nearest neighbours are listed, so longer bonds may be left out.", "The remaining notes are on the crystal's structure and ground state.", "With spin–orbit coupling a gap in r²SCAN is usually too narrow, so it needn't be nearer the real one than the gap without."], "caution": "Some of these results are doubtful; see the notes after them.", "structure": {"cell": {"a": 9.889, "b": 5.834, "c": 10.063, "beta": 108.47}, "sites": [["Bi", "8f", 0.1354, 0.1826, 0.6337], ["Sc", "4c", 0.25, 0.25, 0], ["Sc", "4e", 0, 0.2479, 0.25], ["O", "8f", 0.0809, 0.182, 0.082], ["O", "8f", 0.1474, 0.0317, 0.8344], ["O", "8f", 0.1602, 0.4642, 0.3673]], "relaxed_in": "r²SCAN", "starting_structure": "a calculated one from the Materials Project"}, "values": {"stable_charges": null, "transition_levels": null}, "ground_state": {"method": "r²SCAN", "program": "our DFT code", "energy_above_hull_meV_per_atom": 25, "magnetic_order": "none"}, "notes_on_the_results": {"notes": ["Charges from +3 to −3 were calculated, in a supercell of 60 atoms whose images lie 9.9 Å apart. There, at one mean-value k-point, away from Γ, VASP relaxed 54 defect structures with PBEsol, and then, with r²SCAN, the best at each charge that the defect held. A relaxation stops, often at its first step in the second functional, once it is predicted to gain under 4 meV more in the first or 8 meV in the second, and that gain is counted. One that runs out of steps may have up to 50 meV left. The size correction (after Kumagai and Oba) uses a static permittivity of 22 to 55 by axis. Of two sites it is on the one that is lowest at a charge of −3, by 0.39 eV in PBEsol. Its other charges were started only there, and on another site its levels may differ.", "The defect's levels aren't settled, since at a charge of +3 the whole cell rearranged. Started from the same rearrangement, the perfect supercell gains nothing that matters in PBEsol, so the rearrangement is the defect's own, and reaches too far for this cell. The study goes on without counting those runs of the defect, so none of the numbers below is settled.", "VASP then ran HSE06 on seven of the defect's structures and on the perfect cell, with the atoms held. Those are the states that were stable in r²SCAN or might become so, and the hybrid hasn't tested any other charge. The valence-band top is the perfect cell's highest level, moved by r²SCAN's step from its k-point to the true top, and the gap of 3.9 eV is HSE06's by our DFT code. These values leave out spin–orbit coupling, which narrows the ground state's gap by 0.28 eV.", "As the Fermi level rises through the gap, the defect's charge goes from +3 to +2, then +1, then −1, then −3. (+3/+2) lies 0.29 eV above the valence-band top and 3.60 eV below the conduction-band bottom. (+2/+1) lies 0.71 eV above the valence-band top and 3.18 eV below the conduction-band bottom. (+1/−1) lies 1.08 eV above the valence-band top and 2.81 eV below the conduction-band bottom. It takes more than one electron at once (negative U), and there the charge 0 lies 0.19 eV higher. (−1/−3) isn't settled: at a charge of −2, the search for a trapped hole found only one that has at most a quarter of its orbital on any one atom, and whose depth this method can't give. Such a carrier can still be a small polaron that one atom shares with its neighbours. By r²SCAN or r²SCAN+rVV10, with the self-interaction taken out, most that we examined had over two thirds of their orbital on seven atoms. Whatever that state's energy, the charges −1 and −3 cross 1.19 eV above the valence-band top and 2.70 eV below the conduction-band bottom. The charge of −1 may not be stable at all, since the state at a charge of −2 may lie lower.", "Counting from the valence-band top, the study from r²SCAN's energies, in the same gap, has (+3/+2) at 0.15 eV; (+2/+1) at 0.81 eV; (+1/0) at 0.89 eV; (0/−1) at 0.94 eV; (−1/−3) unsettled at 1.21 eV.", "At a charge of −3, its 6 nearest O (at first 2.09 to 2.15 Å away) move about 0.15 Å outwards. At a charge of −1, one O atom nearby moves 1.0 Å, and then has 1 Sc at 2.11 Å and 2 Bi at 2.13 to 2.32 Å, while 2 other O atoms move 0.5 to 0.6 Å. At a charge of +1, one O atom nearby moves 1.4 Å, and then has 1 O at 1.43 Å. At a charge of +2, with one unpaired electron and 54% of the atoms' spin on two O, one O atom nearby moves 1.5 Å, and then has 1 O at 1.42 Å. At a charge of +3, one O atom nearby moves 2.3 Å, into the empty site, and then has 2 O at 1.36 to 1.43 Å.", "At a charge of +3, HSE06 leaves a force of 1.2 eV/Å, net of any in the perfect cell, on an atom, so that state might gain up to some tenths of an eV by relaxing.", "At a charge of +3, +1 and −1 at least one starting structure didn't settle, or rearranged the whole cell, and is left out. At a charge of −1 or above, the vacancy's holes can bond the anions around it in many ways. So further starting structures brought those anions together, or moved one towards the empty site. The most promising new structures, if any, were also relaxed in r²SCAN, and count where it finds them clearly lower. A still lower one isn't ruled out. That near the valence-band top, and at so high a charge, (+3/+2) may not lie in the gap at all, given the error of the correction for the cell's size.", "These further numbers aren't settled. Another state at a charge of +3 isn't counted, since the whole cell rearranged. If it is counted, then by HSE06's own states, at +3, +2, +1, 0, −1 and −3, (+3/−1) lies 1.17 eV above the valence-band top.", "The remaining notes are on the crystal's structure and ground state.", "The crystal's relaxation began in space group Cc with 20 atoms in the primitive cell, and ended within 0.03 Å of the higher symmetry of space group C2/c.", "Without spin–orbit coupling, a wide gap in r²SCAN of an oxide of Bi is typically within about 10% of the measured edge of absorption."]}, "run_times": {"this_property": ["Our DFT code, r²SCAN single point (20 atoms, 32 k-points): 11 s on 4 vCPUs (AMD EPYC).", "Our DFT code, r²SCAN single point (20 atoms, 192 k-points): 18 s on 16 vCPUs (AMD EPYC).", "Our DFT code, HSE06 single point with band energies (20 atoms, 24 k-points, bands at 1 k-point): 76 s on 16 vCPUs (AMD EPYC).", "Our DFT code, r²SCAN single point with band energies (20 atoms, 64 k-points, bands at 4 k-points): 17 s on 4 vCPUs (AMD EPYC).", "Our DFT code, r²SCAN DFPT Γ-point phonons, permittivity and Born charges with their ground state (20 atoms, 32 k-points, further k-points of its own for the field's response): 2.5 min on 4 vCPUs (AMD EPYC 9R45).", "Our DFT code, r²SCAN DFPT Γ-point phonons with their ground state (20 atoms, 147 k-points): 7 s on one H100 GPU.", "pydefect, finite-size charge corrections, 75 runs: 2 to 3 s each on 4 vCPUs, summing to 2.9 min.", "Its runs, timed or not, include those on the perfect crystal, and the semilocal search for the defect's structures."]}}